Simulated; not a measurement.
{"formula": "BaTiO3", "space_group": "C222_1", "property": "point defect", "of": {"defect": "O vacancy", "site": ["O", "4b", 0, 0.5208, 0.25]}, "method": {"name": "HSE06 supercell at one k-point, with the atoms held where r²SCAN left them after a search in PBEsol, and corrected for its size", "program": "VASP 6.6.1, with our DFT code for the band gap and the permittivities, and pydefect 0.10.1 for the correction", "known_error": "Seven anion vacancies' levels were 0.5 eV from measured ones on average."}, "notes": ["A shallow level's depth isn't the hybrid's own, since the model takes its mass and permittivity from the study in r²SCAN. In such a compound of Ti, HSE06's gap may be too wide as well as too narrow, and the levels' depths err with it.", "The remaining notes are on the crystal's structure and ground state.", "The crystal lies 6 meV per atom above another structure of this formula, a measured one (COD 9016624) in space group R3m.", "A real form can lie above another if it is made at high pressure or temperature. DFT can also misrank two forms, as r²SCAN puts rutile above anatase, and hcp Co above bcc.", "The gap in r²SCAN is typically 20 to 30% too narrow, by our tests."], "caution": "Some of these results are doubtful; see the notes after them.", "structure": {"cell": {"a": 5.764, "b": 9.914, "c": 13.987}, "sites": [["Ba", "4b", 0, 0.0009, 0.25], ["Ba", "8c", 0.0146, 0.3343, 0.0966], ["Ti", "4a", 0.0271, 0, 0], ["Ti", "8c", 0.0237, 0.3314, 0.8461], ["O", "4b", 0, 0.5208, 0.25], ["O", "8c", 0.0004, 0.1644, 0.9196], ["O", "8c", 0.2244, 0.2557, 0.7532], ["O", "8c", 0.2473, 0.0822, 0.0806], ["O", "8c", 0.2489, 0.0844, 0.4191]], "relaxed_in": "r²SCAN", "starting_structure": "a calculated one from the Materials Project"}, "values": {"host_band_gap_eV": 3.6, "stable_charges": [2, 1, 0], "further_charges_may_be_stable": true, "transition_levels": [{"charges": "+2/+1", "above_valence_band_eV": 3.6, "below_conduction_band_eV": 0.0, "kind": "shallow donor"}, {"charges": "+1/0", "above_valence_band_eV": 3.6, "below_conduction_band_eV": 0.0, "kind": "shallow donor"}]}, "ground_state": {"method": "r²SCAN", "program": "our DFT code", "energy_above_hull_meV_per_atom": 6, "magnetic_order": "none"}, "notes_on_the_results": {"notes": ["Charges from +2 to 0 were calculated, in a supercell of 90 atoms whose images lie 9.9 Å apart. There, at one mean-value k-point, away from Γ, VASP relaxed seven defect structures with PBEsol, and then, with r²SCAN, the best at each charge that the defect held. A relaxation stops, often at its first step in the second functional, once it is predicted to gain under 4 meV more in the first or 8 meV in the second, and that gain is counted. One that runs out of steps may have up to 50 meV left. The size correction (after Kumagai and Oba) uses a static permittivity taken as 29 to over 200 by axis. In our DFT code's perturbation theory with r²SCAN a polar vibration is too near zero in frequency to fix the permittivity, and that vibration is taken as real and very soft. Of three sites it is on the one that is lowest at a charge of +2, by 0.79 and 0.82 eV in PBEsol. Its other charges were started only there, and on another site its levels may differ. Of the five sites that O has, only three were calculated.", "VASP then ran HSE06 on two of the defect's structures and on the perfect cell, with the atoms held. Those are the states that were stable in r²SCAN or might become so, and the hybrid hasn't tested any other charge. The valence-band top is the perfect cell's highest level, moved by r²SCAN's step from its k-point to the true top, and the gap of 3.6 eV is HSE06's by our DFT code.", "As the Fermi level rises through the gap, the defect's charge goes from +2 to +1, then 0. (+2/+1) is shallow: no deeper state of its electron was found, and a hydrogen-like model with a calculated band mass of 0.81 free-electron masses binds it by under 0.01 eV. (+1/0) is shallow: no deeper state of its electron was found, and a hydrogen-like model with a calculated band mass of 0.81 free-electron masses binds it by under 0.01 eV. No negative state was found to be stable in the gap.", "Counting from the valence-band top, the study from r²SCAN's energies, in the same gap, has (+2/+1) shallow, under 0.01 eV from the conduction-band bottom by a hydrogen-like model; (+1/0) shallow, under 0.01 eV from the conduction-band bottom by a hydrogen-like model.", "At a charge of +2, its 2 nearest Ti (at first 1.99 Å away) move about 0.15 Å outwards.", "In HSE06 some of the charge is in a band at a charge of +1, so that state is left out.", "No run was made at a negative charge, since the search stops where PBEsol shows no level of the defect's own for more electrons, so such a state isn't ruled out.", "These further numbers aren't settled. A state at a charge of +1 isn't counted, since some of the charge is in a band. If it is counted, then by HSE06's own states, at +2 and +1, (+2/+1) lies 0.12 eV below the conduction-band bottom. The energy of so spread an electron depends on the cell. At its one k-point, the perfect crystal's lowest empty level lies 0.06 eV above the conduction-band bottom, and the electron gains up to 0.11 eV by exchange with itself."]}, "run_times": {"this_property": ["Our DFT code, r²SCAN single point (30 atoms, 24 k-points): 22 s on 4 vCPUs (AMD EPYC).", "Our DFT code, HSE06 single point (30 atoms, 32 k-points): 3.1 min on 16 vCPUs (AMD EPYC).", "Our DFT code, r²SCAN single point with band energies (30 atoms, 75 k-points, bands at 4 k-points): 14 s on 16 vCPUs (AMD EPYC).", "Our DFT code, r²SCAN DFPT Γ-point phonons, permittivity and Born charges with their ground state (30 atoms, 48 k-points, further k-points of its own for the field's response): 2.5 min on 16 vCPUs (AMD EPYC).", "Our DFT code, r²SCAN DFPT Γ-point phonons with their ground state (30 atoms, 192 k-points): 8.7 min on 16 vCPUs (AMD EPYC).", "pydefect, finite-size charge corrections, 9 runs: 2 to 4 s each on 4 vCPUs, summing to 27 s.", "Its runs, timed or not, include those on the perfect crystal, and the semilocal search for the defect's structures."]}}